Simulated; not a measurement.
{"formula": "Ca8P5", "space_group": "Amm2", "property": "plasma frequency and Fermi velocity", "method": {"name": "r²SCAN+rVV10", "program": "The DFT code and BoltzTraP2 26.3.1", "known_error": "In our tests on 28 metals, its plasma frequencies missed the measured ones by 13% in the median and were mostly too high, most of all in the magnets Fe and FeSn, at 1.7 and 2.6 times the measured."}, "notes": ["BoltzTraP2 interpolated the bands from 292 irreducible k-points. The sums over the Fermi surface are at 300 K, without spin–orbit coupling. The plasma frequency is Drude's, unscreened. All electrons are taken to have one mean free path λ, which isn't calculated. Correlations that make electrons heavier are left out.", "These are the figures of the magnetic order that is given, and can change much with that order.", "The remaining notes are on the crystal's structure and ground state.", "r²SCAN+rVV10 can give a metal moments that are too large, or that the real one lacks, and can choose the wrong order."], "caution": "Some of these results are doubtful; see the notes after them.", "structure": {"cell": {"a": 4.177, "b": 20.509, "c": 7.666}, "sites": [["Ca", "2a", 0, 0, 0], ["Ca", "2b", 0.5, 0, 0.369], ["Ca", "4d", 0, 0.105, 0.6467], ["Ca", "4d", 0, 0.2292, 0.3806], ["Ca", "4e", 0.5, 0.1492, 0.0545], ["P", "2b", 0.5, 0, 0.7521], ["P", "4d", 0, 0.0947, 0.2626], ["P", "4e", 0.5, 0.2095, 0.6742]], "relaxed_in": "r²SCAN+rVV10", "starting_structure": "a calculated one from the Open Quantum Materials Database"}, "values": {"plasma_frequency_eV": 0.93, "rms_fermi_velocity_1e5_m_per_s": 1.67, "resistivity_times_mean_free_path_1e-16_ohm_m2": 101, "lowest_plasma_frequency_eV": 0.44, "highest_plasma_frequency_eV": 1.28, "resistivity_times_mean_free_path_along_best_axis_1e-16_ohm_m2": 54.9, "resistivity_times_mean_free_path_along_worst_axis_1e-16_ohm_m2": 390, "spin_polarisation_of_current_percent": 100}, "ground_state": {"method": "r²SCAN+rVV10", "program": "dft", "energy_above_hull_meV_per_atom": 33, "magnetic_order": "ferromagnetic", "kind_of_order_is_decided_in_this_method": false}, "notes_on_the_results": {"notes": ["The plasma frequency is 1.28 eV along a, 0.86 along c and 0.44 along b, with a root mean square of 0.93.", "The resistivity times λ is 54.9 × 10⁻¹⁶ Ω m² along a, 112 along c and 390 along b, with a harmonic mean of 101.", "The mean plasma frequency is 0.93 eV for the majority spin and 0.00 eV for the minority spin, which add in squares. In these sums the two spins have 0.30 and 0.00 states per eV and atom. With one relaxation time, the current's spin polarisation is 100%, in favour of the majority spin.", "In this method it has few carriers, whose number rests on a slight overlap of the bands, so these figures are only rough.", "The remaining notes are on the crystal's structure and ground state.", "The magnetic order is undecided, since no order with opposed spins was tried."]}, "run_times": {"this_property": ["r²SCAN+rVV10 single point with band energies, 5 runs (13 atoms, 280 k-points, spin-polarised): from 47 s (bands at 51 k-points) to 69 s (bands at 320 k-points) on 16 vCPUs (AMD EPYC), summing to 5.1 min.", "BoltzTraP2, band interpolation and Boltzmann transport, 3 runs (13 atoms, 4 bands): from 3 s (51 irreducible k-points) to 3 s (292 irreducible k-points) on 4 vCPUs (AMD EPYC), summing to 9 s.", "Together these used 82 vCPU-minutes."]}}